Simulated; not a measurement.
{"formula": "TaNi2P2", "space_group": "P-3m1", "property": "relaxed structure and formation energy", "method": {"name": "r²SCAN", "program": "dft", "known_error": "On compounds other than oxides and halides in our tests, it missed measured formation enthalpies by 0.06 eV per atom and volumes by 1.6% on average. Its competing phases and elements may have used any of our builds. Put on one zero, their energies agreed within 0.13 meV per atom in nine of ten, but about one magnetic run in fifty ended in another state."}, "notes": ["A learned potential took the relaxation's first steps, and DFT finished it. No distortion of lower symmetry was looked for, except any that an order of spins or orbitals brings, so the crystal may be unstable against one.", "The values with spin–orbit coupling rest on a further run, with no atom moved. All the others leave it out.", "The hull is built from a list of measured and predicted phases of these elements, in the same method. Most of those were relaxed by a learned potential and then loosely by DFT, which in a few left the potential's cell as it was.", "In our tests the cohesive energies of 22 transition metals missed by 0.4 eV per atom on average, and a compound carries its elements' errors in proportion.", "The states at the Fermi level are averaged over about 0.1 eV.", "The formation energy is relative to bcc Ta, ferromagnetic fcc Ni and black P (measured enthalpies usually start from red P or else from white P, which lies higher).", "Our list of phases has no other structure of this formula, so none was compared."], "values": {"formation_energy_eV_per_atom": -0.688, "energy_above_hull_meV_per_atom": 38, "cohesive_energy_eV_per_atom": 5.49, "band_gap_eV": 0.0, "states_at_fermi_level_per_eV_per_atom": 0.5, "unenhanced_sommerfeld_coefficient_mJ_per_K2_per_mol_of_atoms": 1.19, "density_g_per_cm3": 8.93, "volume_Å3_per_atom": 13.39, "magnetic_order": "none", "formation_energy_with_spin_orbit_eV_per_atom": -0.682, "band_gap_with_spin_orbit_eV": 0.0, "states_at_fermi_level_with_spin_orbit_per_eV_per_atom": 0.5, "dimensions_of_bonding": 3, "is_polar": false, "nearest_neighbours_Å": {"Ni–P": 2.17, "Ta–P": 2.6}, "neighbours": {"Ta": "6 P at 2.60 Å and 6 Ni at 2.91 Å [TaP₆ octahedron]", "Ni": "4 P (3 at 2.17 and 1 at 2.26 Å), 3 Ni at 2.76 Å and 3 Ta at 2.91 Å [NiP₄ tetrahedron, angles 103 to 115°]", "P": "4 Ni (3 at 2.17 and 1 at 2.26 Å) and 3 Ta at 2.60 Å"}, "shortest_distances_of_other_pairs_Å": {"Ta–Ta": 3.66}, "lowest_mixture_of_other_formulas": [{"formula": "Ni2P", "space_group": "Fm-3m", "share_of_atoms": 0.6, "formation_energy_eV_per_atom": -0.524, "structure_is_from": "Alexandria"}, {"formula": "TaP", "space_group": "I4_1md", "share_of_atoms": 0.4, "formation_energy_eV_per_atom": -1.028, "structure_is_from": "the Materials Project"}], "energy_above_that_mixture_meV_per_atom": 38}, "structure": {"cell": {"a": 3.665, "c": 5.757}, "sites": [["Ta", "1a", 0, 0, 0], ["Ni", "2d", "1/3", "2/3", 0.346], ["P", "2d", "1/3", "2/3", 0.7387]], "relaxed_in": "r²SCAN", "before_relaxation": {"source": "a calculated one from the Alexandria database", "space_group": "P-3m1", "cell": {"a": 3.69, "c": 5.796}, "sites": [["Ta", "1a", 0, 0, 0], ["Ni", "2d", "1/3", "2/3", 0.3457], ["P", "2d", "1/3", "2/3", 0.74]]}}, "notes_on_the_results": {"notes": ["Through its 6 P, Ta shares edges with 6 Ta and 6 Ni, and corners with 12 Ni. Through its 4 P, Ni shares edges with 3 Ta and 3 Ni, and corners with 6 Ta and 6 Ni (Ni–P–Ni 115°).", "The Ni₂P in the mixture lies 33 meV per atom below a measured form, which is in space group P-62m (COD 1537576).", "No lower state came from starting with parallel or opposed spins."]}, "run_times": {"relaxation_and_ground_state": ["The learned potential PET-OMat, first guess at the structure, which DFT may not use (5 atoms): 7 s on 4 vCPUs (AMD EPYC).", "r²SCAN single point, 9 runs: from 6 s (5 atoms, 196 k-points, spin-polarised) to 20 s (10 atoms, 288 k-points, spin-polarised, light settings) on 4 vCPUs (Intel Xeon), summing to 1.7 min.", "r²SCAN single point, 2 runs (10 atoms, 288 k-points, spin-polarised, light settings): 10 to 12 s each on 16 vCPUs (Intel Xeon).", "r²SCAN relaxation (5 atoms, 700 k-points, 6 steps): 13 s on 4 vCPUs (Intel Xeon).", "r²SCAN single point with band energies (5 atoms, 756 k-points, bands at 348 k-points): 15 s on 4 vCPUs (Intel Xeon).", "r²SCAN single point with density of states (5 atoms, 320 k-points, 2,560-point k-mesh for the density of states): 7 s on 4 vCPUs (Intel Xeon).", "r²SCAN+SOC single point with density of states (5 atoms, 320 k-points, 2,560-point k-mesh for the density of states): 15 s on 16 vCPUs (Intel Xeon).", "Together these used 19 vCPU-minutes."]}}